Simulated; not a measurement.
{"material": "P6₃/mcm Ti₅Si₃(10-10) on Pnma Ru₂Si(010)", "family": "joints between two conductors", "design": {"substrate": "Ru2Si", "film": "Ti5Si3", "fit": 1}, "method": "One abrupt interface between two stoichiometric slabs in vacuum, at 0 K, with the film strained to the substrate. Indices are on the axes of each space group's standard setting. Each crystal was relaxed beforehand in r²SCAN+rVV10 in VASP. The learned potential PET-MAD ranked its faces and endings, and with D3 chose the arrangement, and but for magnetic metals and some other magnets set the film's thinning and inner displacements and each slab's far face, which DFT holds as they are. r²SCAN+rVV10 in our DFT code (PAW, 480 eV, dipole correction) relaxed up to 6 Å on each side of the interface, and the same atoms of each slab alone, for up to three pairs of endings. The values are those of the pair with the highest work of separation less the cost of its two cuts, which is the potential's less what the bare slabs gain in DFT.", "check_against_measurements": {"summary": "The works were compared with published values for 30 pairs. The 6 pairs of solid elements, whose values rest on estimated surface energies, were 0.27 J/m² off (root mean square), but the 24 of a metal on a carbide, nitride or boride, mostly measured as liquid drops and then raised by 28% (the median by which the solid metals' calculated surface energies exceed their liquids' measured surface tensions), were 1.3 J/m² too high on average, and their differences hardly beat predicting none (1.15 against 1.26 J/m²). The work functions of 41 faces, nearly all of elements, were 0.31 eV off, and 0.11 eV too low on average. Works between other compounds, and the distance, are unchecked. About a fifth of the library was added after this comparison: most of its magnets, ordered alloys and semimetals, every crystal of over 24 atoms, and those with Pr, Nd or a noble gas.", "properties": {"work of separation": {"bar": "missed, with an error in a change of 1.18 J/m², against a bar of 0.45 and 1.44 for predicting no change", "least_change_taken_as_resolved": "1.45 J/m²"}, "contact potential": {"bar": "missed, with an error in a change of 0.41 eV, against a bar of 0.30 and 0.82 for predicting no change", "least_change_taken_as_resolved": "0.45 eV"}}}, "warnings": ["Nothing tests how far the two crystals would react in time, or whether this interface could be grown. Other faces, endings or oxygen contents can give very different values."], "caution": "Some of these results are doubtful; see the notes after them.", "substrate": {"formula": "Ru2Si", "space_group": "Pnma", "lattice_lengths_A": [5.26, 4.004, 7.383], "face": "(010)", "cells_in_the_ending": 1, "outer_planes_before_relaxing": "Ru₄Si₂, Ru₄Si₂ at 2.0 Å", "on_the_relaxed_bare_face": "each element's outermost atom lies at a depth of 0.0 Å for Si and 0.0 Å for Ru", "bare_work_function_eV": 4.88}, "film": {"formula": "Ti5Si3", "space_group": "P6_3/mcm", "lattice_lengths_A": [7.44, 7.44, 5.104], "face": "(10-10)", "cells_in_the_ending": 1, "outer_planes_before_relaxing": "Ti₂, Ti₂ at 0.5 Å, Si₂ at 0.9 Å, Si₂ at 2.3 Å", "on_the_relaxed_bare_face": "each element's outermost atom lies at a depth of 0.0 Å for Ti and 0.3 Å for Si", "note": "The lattice lengths are the unstrained crystal's, and the bare levels the strained film's.", "bare_work_function_eV": 3.7}, "fit": "1 cell of Ti₅Si₃(10-10) on 1 of Ru₂Si(010), with [0001] along [100], in 38.8 Å² and 68 atoms; the film is strained by +3.1% and −0.8% in the plane and −0.2% along its normal", "values": {"work_of_separation_J_per_m2": 5.01, "shortest_distance_across_A": 2.33, "contact_potential_eV": -1.18}, "standard_errors": {"work_of_separation_J_per_m2": 0.01, "contact_potential_eV": 0.48, "shortest_distance_across_A": 0.01}, "definitions": {"work_of_separation_J_per_m2": "The energy to part the interface into two relaxed slabs, with the film still strained.", "shortest_distance_across_A": "The shortest distance between an atom of the substrate and one of the film.", "contact_potential_eV": "The film's work function less the substrate's, on the bare faces that join.", "standard_errors": "Rough allowances for tied endings, a field in a slab, charge in r²SCAN's bands or a semimetal's gap on the k-mesh. They aren't statistical, and leave out the method's own error."}, "search": ["the learned potential PET-MAD, with D3's dispersion, relaxed 30 placings of 3 pairs of endings, and has a work of separation of 5.42 J/m² for this one", "Ru₂Si ends, before relaxing and in one cell of its face, in Ru₄Si₂, Ru₄Si₂ at 2.0 Å", "Ti₅Si₃ ends, before relaxing and in one cell of its face, in Ti₂, Ti₂ at 0.5 Å, Si₂ at 0.9 Å, Si₂ at 2.3 Å"], "other_endings": ["in the same DFT with Ti₅Si₃ ending in Si₂, Ti₂ at 0.4 Å, Ti₂ at 0.9 Å, Ti₂Si₂ at 2.5 Å, which ranks 0.05 J/m² behind: contact potential −0.22 eV and work of separation 5.03 J/m², with a bare work function of 4.66 eV for Ti₅Si₃ and Si–Ru nearest across (its joined cell's furthest atom, of Ti, moved 0.29 Å)", "in the same DFT with Ti₅Si₃ ending in Ti₂Si₂, Ti₂ at 1.6 Å, Ti₂ at 2.1 Å, Si₂ at 2.5 Å, which ranks 0.61 J/m² behind: contact potential −0.88 eV and work of separation 4.44 J/m², with a bare work function of 4.00 eV for Ti₅Si₃ and Si–Ru nearest across (its joined cell's furthest atom, of Ru, moved 0.72 Å)", "another pair of endings ties with the first, in this ranking or in the potential's alone, so its values could have come first"], "bonding": "shortest distance across 2.33 Å (Si–Ru, the film's atom first); contacts within 1.17 times their covalent radii and 0.7 Å of both atoms' shortest: Si–Ru 5.1 per nm² at 2.33–2.37 Å, Ti–Si 10.3 per nm² at 2.55–2.84 Å, Ti–Ru 30.9 per nm² at 2.65–2.96 Å", "structure": {"cell_A": [[5.26, 0.0, 0.0], [0.0, 7.383, 0.0], [0.0, 0.0, 38.4]], "symbols": "Ru Ru Ru Ru Si Si Ru Ru Ru Ru Si Si Ru Ru Ru Ru Si Si Ru Ru Ru Ru Si Si Ru Ru Ru Ru Si Si Ru Ru Ru Ru Si Si Ti Ti Si Si Ti Ti Ti Ti Si Si Si Si Ti Ti Ti Ti Ti Ti Si Si Ti Ti Ti Ti Si Si Si Si Ti Ti Ti Ti", "substrate_atoms": 36, "positions_from_the_learned_potential_A": [[0.08, 5.8, 7.78], [2.71, 5.28, 7.78], [0.93, 3.07, 7.67], [3.56, 0.62, 7.67], [1.03, 0.62, 7.69], [3.66, 3.07, 7.69], [5.18, 1.59, 9.73], [2.55, 2.1, 9.73], [4.41, 4.21, 9.65], [1.77, 6.87, 9.65], [4.19, 6.74, 9.65], [1.56, 4.34, 9.65], [0.1, 5.84, 11.66], [2.73, 5.24, 11.66], [0.86, 3.22, 11.68], [3.49, 0.47, 11.68], [1.08, 0.74, 11.67], [3.71, 2.96, 11.67], [5.2, 1.57, 13.71], [2.57, 2.15, 13.67], [4.4, 4.16, 13.64], [1.76, 6.89, 13.69], [4.16, 6.7, 13.66], [1.56, 4.41, 13.64], [0.1, 5.78, 15.54], [2.77, 5.2, 15.62], [0.95, 3.18, 15.69], [3.49, 0.56, 15.67], [1.1, 0.67, 15.8], [3.86, 3.01, 15.75], [5.05, 1.54, 17.69], [2.47, 3.08, 17.75], [5.08, 4.22, 18.18], [2.45, 0.48, 18.3], [4.02, 6.32, 17.41], [1.42, 5.83, 17.47], [5.21, 4.05, 30.64], [2.58, 0.58, 30.64], [5.21, 1.48, 30.73], [2.59, 3.15, 30.72], [5.21, 6.94, 29.14], [2.58, 5.07, 29.13], [1.27, 2.31, 28.59], [3.9, 2.31, 28.59], [2.58, 0.06, 28.21], [5.21, 4.57, 28.21], [5.22, 0.86, 26.84], [2.58, 3.77, 26.83], [1.27, 6.0, 26.44], [3.9, 6.0, 26.44], [2.58, 1.39, 25.93], [5.21, 3.24, 25.94], [5.21, 0.48, 24.32], [2.58, 4.15, 24.32], [5.21, 5.21, 24.34], [2.58, 6.8, 24.34], [5.21, 3.23, 22.76], [2.58, 1.42, 22.79], [1.26, 6.0, 22.24], [3.9, 6.0, 22.23], [2.59, 3.75, 21.8], [5.22, 0.88, 21.81], [5.21, 4.56, 20.53], [2.58, 0.08, 20.6], [1.25, 2.34, 19.97], [3.89, 2.31, 19.97], [2.66, 5.03, 19.53], [0.01, 6.99, 19.56]], "relaxed_positions_A": [[0.08, 5.8, 7.78], [2.71, 5.28, 7.78], [0.93, 3.07, 7.67], [3.56, 0.62, 7.67], [1.03, 0.62, 7.69], [3.66, 3.07, 7.69], [5.18, 1.59, 9.73], [2.55, 2.1, 9.73], [4.41, 4.21, 9.65], [1.77, 6.87, 9.65], [4.19, 6.74, 9.65], [1.56, 4.34, 9.65], [0.1, 5.84, 11.66], [2.73, 5.24, 11.66], [0.86, 3.22, 11.68], [3.49, 0.47, 11.68], [1.08, 0.74, 11.67], [3.71, 2.96, 11.67], [5.22, 1.58, 13.7], [2.57, 2.14, 13.67], [4.4, 4.14, 13.65], [1.77, 6.88, 13.7], [4.18, 6.69, 13.66], [1.58, 4.42, 13.64], [0.1, 5.79, 15.56], [2.78, 5.21, 15.65], [0.96, 3.2, 15.67], [3.51, 0.56, 15.66], [1.11, 0.67, 15.77], [3.87, 3.01, 15.77], [5.08, 1.55, 17.69], [2.47, 3.14, 17.77], [5.06, 4.24, 18.21], [2.45, 0.54, 18.32], [4.0, 6.35, 17.43], [1.42, 5.85, 17.49], [5.21, 4.08, 30.69], [2.58, 0.61, 30.69], [5.2, 1.51, 30.78], [2.58, 3.18, 30.78], [5.21, 6.97, 29.19], [2.58, 5.1, 29.19], [1.27, 2.34, 28.65], [3.89, 2.34, 28.65], [2.58, 0.09, 28.27], [5.21, 4.59, 28.27], [5.21, 0.89, 26.89], [2.58, 3.79, 26.89], [1.27, 6.03, 26.5], [3.9, 6.03, 26.5], [2.58, 1.42, 25.99], [5.21, 3.26, 25.99], [5.21, 0.5, 24.36], [2.58, 4.19, 24.36], [5.22, 5.23, 24.38], [2.58, 6.83, 24.38], [5.21, 3.25, 22.78], [2.58, 1.45, 22.82], [1.26, 6.03, 22.25], [3.9, 6.03, 22.25], [2.59, 3.78, 21.83], [5.21, 0.91, 21.84], [5.2, 4.6, 20.55], [2.57, 0.11, 20.61], [1.24, 2.38, 19.99], [3.89, 2.34, 19.98], [2.64, 5.08, 19.59], [0.02, 7.02, 19.59]], "largest_force_eV_per_A": 0.045}, "notes_on_the_results": {"warnings": ["The joined cell has rearranged, moving an atom of Si in Ru₂Si by 1.5 Å, and another search could end elsewhere."]}, "run_times": ["structure search with the learned potential PET-MAD and D3 (68 atoms): 308 s on 16 vCPUs (AMD EPYC).", "r²SCAN+rVV10 relaxation of a slab in our DFT code, 7 runs (32 to 68 atoms): 47 to 369 s each on 16 vCPUs (Intel Xeon).", "r²SCAN+rVV10 single point of a slab in our DFT code, 7 runs (32 to 68 atoms): 22 to 145 s each on 16 vCPUs (Intel Xeon)."]}